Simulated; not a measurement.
{"formula": "Ba2SrBiO6", "space_group": "P2_1/c", "property": "plasma frequency and Fermi velocity", "method": {"name": "r²SCAN", "program": "The DFT code and BoltzTraP2 26.3.1", "known_error": "In our tests on 28 metals, its plasma frequencies missed the measured ones by 13% in the median and were mostly too high, most of all in the magnets Fe and FeSn, at 1.7 and 2.6 times the measured."}, "notes": ["BoltzTraP2 interpolated the bands from 468 irreducible k-points. The sums over the Fermi surface are at 300 K, without spin–orbit coupling. The plasma frequency is Drude's, unscreened. All electrons are taken to have one mean free path λ, which isn't calculated. Correlations that make electrons heavier are left out.", "These are the figures of the magnetic order that is given, and can change much with that order.", "The remaining notes are on the crystal's structure and ground state.", "r²SCAN can give a metal moments that are too large, or that the real one lacks, and can choose the wrong order."], "caution": "The crystal's structure or ground state is in some doubt; see the notes after the results.", "structure": {"cell": {"a": 6.223, "b": 6.305, "c": 10.778, "beta": 125.1}, "sites": [["Ba", "4e", 0.2602, 0.0357, 0.7491], ["Sr", "2a", 0, 0, 0], ["Bi", "2d", 0.5, 0, 0.5], ["O", "4e", 0.1857, 0.0297, 0.2703], ["O", "4e", 0.2756, 0.6972, 0.0408], ["O", "4e", 0.356, 0.2351, 0.05]], "relaxed_in": "r²SCAN", "starting_structure": "a calculated one from the Alexandria database"}, "values": {"plasma_frequency_eV": 0.59, "rms_fermi_velocity_1e5_m_per_s": 0.85, "resistivity_times_mean_free_path_1e-16_ohm_m2": 127, "lowest_plasma_frequency_eV": 0.53, "highest_plasma_frequency_eV": 0.69, "resistivity_times_mean_free_path_along_best_axis_1e-16_ohm_m2": 100, "resistivity_times_mean_free_path_along_worst_axis_1e-16_ohm_m2": 153, "spin_polarisation_of_current_percent": -100}, "ground_state": {"method": "r²SCAN", "program": "dft", "energy_above_hull_meV_per_atom": 62, "magnetic_order": "ferromagnetic", "kind_of_order_is_decided_in_this_method": false}, "notes_on_the_results": {"notes": ["The plasma frequency is 0.69 eV along b, 0.55 at 18° from the normal to the ab plane and 0.53 at 18° from a, with a root mean square of 0.59.", "The resistivity times λ is 100 × 10⁻¹⁶ Ω m² along b, 142 at 23° from the normal to the bc plane and 153 at 3° from [10−1], with a harmonic mean of 127.", "The mean plasma frequency is 0.01 eV for the majority spin and 0.59 eV for the minority spin, which add in squares. In these sums the two spins have 0.00 and 0.32 states per eV and atom. With one relaxation time, the current's spin polarisation is 100%, in favour of the minority spin.", "The remaining notes are on the crystal's structure and ground state.", "The magnetic order is undecided, since the lowest states are too close to rank with confidence.", "The crystal's carriers and moments are those of holes in its anions' p bands. A functional without exact exchange spreads such holes too far, and so can a hybrid on the same symmetric structure. A real crystal would probably trap them, on single anions or in bonds between two, and not be a magnetic metal."]}, "run_times": {"this_property": ["r²SCAN single point with band energies, 5 runs (20 atoms, 240 k-points, spin-polarised): from 50 s (bands at 67 k-points) to 83 s (bands at 468 k-points) on 16 vCPUs (AMD EPYC), summing to 5.3 min.", "BoltzTraP2, band interpolation and Boltzmann transport, 3 runs (20 atoms, 18 bands): from 5 s (67 irreducible k-points) to 9 s (468 irreducible k-points) on 4 vCPUs (AMD EPYC), summing to 20 s.", "Together these used 87 vCPU-minutes."]}}